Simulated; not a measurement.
{"formula": "Sc8Fe2Pd", "space_group": "C2/m", "property": "orbital make-up of the electronic states", "method": {"name": "r²SCAN, with Löwdin's projections of the states", "program": "our DFT code", "known_error": "In our tests on 61 crystals, our DFT code and VASP agreed within 0.05 eV on a centre and 1 point on a share nine times in ten, but another choice of orbitals often changes a share by 10 to 60% of itself, and typically moves a centre by 0.1 eV, or by 0.3 for an early metal's d and 0.7 for a metal's p."}, "notes": ["Our DFT code projects the states on free atoms' orbitals, made orthogonal by Löwdin's method, and our own script averages over energy, so counts and shares are approximate.", "A shell's centre is the mean energy of the middle 80% of its filled states, over all its element's atoms, and its marks are the means around their 10% and 90% points. Its count includes its share of the bonds, so a formally empty shell has one too.", "Energies are from the Fermi level, and states are counted down to −12 eV, or −17 for Sc 3d. A shell may have gaps between its marks, so its centre is a mean and needn't be a level. Weight in a distant band can pull a mark far out, and the centre too.", "Densities of states are of both spins, and are converged to about 5%, except beside narrow peaks and in dips. Those at the Fermi level are averaged over about 0.1 eV, so beside a steep edge they take in its tail.", "The rest of the states lies in shells that aren't named, such as most elements' outer s, or in no orbital, as between the atoms. Most metals' empty p shells aren't projected on, so their neighbours' counts and shares take in part of that weight.", "The d shell of Sc is wide enough to take in part of the neighbours' states, so its weight in the filled states and at the Fermi level can be too high.", "The remaining notes are on the crystal's structure and ground state.", "r²SCAN puts the magnetic metals Cr, Fe and Co too low in energy beside many of their compounds, so one that has been made can seem unstable, most of all where that element is among its competing phases.", "r²SCAN can give a metal moments that are too large, or that the real one lacks, and can choose the wrong order."], "structure": {"cell": {"a": 7.975, "b": 11.817, "c": 5.104, "beta": 107.2}, "sites": [["Sc", "4g", 0, 0.2227, 0], ["Sc", "4i", 0.3734, 0, 0.1945], ["Sc", "8j", 0.2025, 0.1308, 0.5981], ["Fe", "4h", 0, 0.312, 0.5], ["Pd", "2a", 0, 0, 0]], "relaxed_in": "r²SCAN", "starting_structure": "a calculated one from the Alexandria database"}, "values": {"filled_shells": {"Sc 3d": {"electrons_per_atom": 1.9, "centre_eV": -1.41, "lower_mark_eV": -3.2, "upper_mark_eV": -0.3}, "Fe 3d": {"electrons_per_atom": 6.9, "centre_eV": -2.02, "lower_mark_eV": -2.8, "upper_mark_eV": -0.8}, "Pd 4d": {"electrons_per_atom": 9.3, "centre_eV": -3.63, "lower_mark_eV": -3.9, "upper_mark_eV": -2.9}}, "states_at_the_fermi_level_per_eV_per_atom": 0.68, "mean_states_per_eV_per_atom_in_ranges_from_the_fermi_level": {"−1.5 to 0 eV": 1.01, "−0.3 to 0 eV": 0.69, "0 to 0.3 eV": 0.95, "0 to 1.5 eV": 1.36}, "shares_at_the_fermi_level_percent": {"Sc 3d": 68, "Fe 3d": 11, "Pd 4d": 1, "the rest": 20}, "states_at_the_fermi_level_per_eV_per_atom_of_its_element": {"Sc 3d": 0.64, "Fe 3d": 0.4, "Pd 4d": 0.072}}, "ground_state": {"method": "r²SCAN", "program": "our DFT code", "energy_above_hull_meV_per_atom": 156, "magnetic_order": "antiferromagnetic"}, "notes_on_the_results": {"notes": ["Within 1.5 eV of the Fermi level the density of states, per eV and atom and averaged over about 0.1 eV, is highest (1.80) at +1.00 eV. Within 1.5 eV of the Fermi level it is lowest (0.67) at −0.05 eV."]}, "run_times": {"this_property": ["Our DFT code, r²SCAN single point with density of states (22 atoms, 5×5×5 k-mesh, 810-point k-mesh for the density of states, spin-polarised): 5.2 min on 16 vCPUs (Intel Xeon)."]}}